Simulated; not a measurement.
{"series": "ZrO2 with 2 Y on cation sites, 1 X on cation sites and 1 anion vacancy, in a cell of 32 formula units, stress-free", "what_changes": "the element X", "about": "These values are gathered from the members' own records, and the series may have further members that aren't given here. A pair of members is compared in the methods that have both. The methods disagree on it if two put it in opposite orders, each by more than any stated margin, and it's otherwise too close to tell if one is within that margin. Signs are counted likewise. A percentage is null where the mean size is within the margin. Agreement between methods doesn't show that they're right.", "quantities": [{"quantity": "the monoclinic (P2₁/c) phase's energy over the polar phase's, in meV per formula unit", "methods_and_checks": ["DFT, from structures that the learned potential PET-MAD proposed. Each semilocal functional has its own relaxations, and any other method is a single point on those of r²SCAN+rVV10. The nearest checks against measurements follow, for r²SCAN+rVV10. The tetragonal phase's energy over the monoclinic's at 0 K, against the heats of that change in hot HfO2 and ZrO2: 28% too high on 2 values (mark 30%); the change is 98% off. This missed our marks. Whether the dopants with which one lab found a high remanent polarisation (Y, La, Sr, Ba, Nd, Sm and Er) favour polar over monoclinic HfO2, at 6.25%, more than those with a low one (Al, Ga, In, Mg, Co and Ni): 42 of 42 pairs go the right way. This met our marks. The order within either group wasn't tested. Which way HfO2's phases move with more Y, Sr, Ba, Mg or Ce, against experiment: 5 of 6 go the right way. This met our marks. The wrong one is Mg's."], "members": [{"member": "Si", "r²SCAN+rVV10": -20.7, "r²SCAN": -38.0, "PBEsol": -38.7, "LDA": -23.4, "HSE06": -53.5}, {"member": "Ge", "r²SCAN+rVV10": -19.8, "r²SCAN": -36.5, "PBEsol": -38.8, "LDA": -23.3, "HSE06": -50.4}, {"member": "Ce", "r²SCAN+rVV10": -15.7, "r²SCAN": -30.5, "PBEsol": -31.9, "LDA": -18.5, "HSE06": -41.9}, {"member": "Ti", "r²SCAN+rVV10": -32.0, "r²SCAN": -47.4, "PBEsol": -48.8, "LDA": -35.5, "HSE06": -60.4}], "agreement": {"margin": 2.0, "all methods": {"on_each_member's_sign": {"agree": 4, "disagree": 0}, "on_each_pair's_order": {"agree": 5, "disagree": 0, "too_close_to_tell": 1}}, "r²SCAN against r²SCAN+rVV10": {"on_each_member's_sign": {"agree": 4, "disagree": 0}, "on_each_pair's_order": {"agree": 5, "disagree": 0, "too_close_to_tell": 1}, "mean_difference": -16.1, "mean_absolute_difference_as_percent_of_the_mean_size": 72.8, "mean_absolute_difference_in_changes_between_members_as_percent_of_their_mean_size": 17.7}, "PBEsol against r²SCAN+rVV10": {"on_each_member's_sign": {"agree": 4, "disagree": 0}, "on_each_pair's_order": {"agree": 5, "disagree": 0, "too_close_to_tell": 1}, "mean_difference": -17.5, "mean_absolute_difference_as_percent_of_the_mean_size": 79.4, "mean_absolute_difference_in_changes_between_members_as_percent_of_their_mean_size": 19.3}, "LDA against r²SCAN+rVV10": {"on_each_member's_sign": {"agree": 4, "disagree": 0}, "on_each_pair's_order": {"agree": 5, "disagree": 0, "too_close_to_tell": 1}, "mean_difference": -3.12, "mean_absolute_difference_as_percent_of_the_mean_size": 14.2, "mean_absolute_difference_in_changes_between_members_as_percent_of_their_mean_size": 6.2}, "HSE06 against r²SCAN+rVV10": {"on_each_member's_sign": {"agree": 4, "disagree": 0}, "on_each_pair's_order": {"agree": 5, "disagree": 0, "too_close_to_tell": 1}, "mean_difference": -29.5, "mean_absolute_difference_as_percent_of_the_mean_size": 133.8, "mean_absolute_difference_in_changes_between_members_as_percent_of_their_mean_size": 44.2}}}, {"quantity": "the tetragonal (P4₂/nmc) phase's energy over the polar phase's, in meV per formula unit", "methods_and_checks": ["DFT, from structures that the learned potential PET-MAD proposed. Each semilocal functional has its own relaxations, and any other method is a single point on those of r²SCAN+rVV10. The nearest checks against measurements follow, for r²SCAN+rVV10. The tetragonal phase's energy over the monoclinic's at 0 K, against the heats of that change in hot HfO2 and ZrO2: 28% too high on 2 values (mark 30%); the change is 98% off. This missed our marks. Whether the dopants with which one lab found a high remanent polarisation (Y, La, Sr, Ba, Nd, Sm and Er) favour polar over monoclinic HfO2, at 6.25%, more than those with a low one (Al, Ga, In, Mg, Co and Ni): 42 of 42 pairs go the right way. This met our marks. The order within either group wasn't tested. Which way HfO2's phases move with more Y, Sr, Ba, Mg or Ce, against experiment: 5 of 6 go the right way. This met our marks. The wrong one is Mg's."], "members": [{"member": "Si", "r²SCAN+rVV10": -30.9, "r²SCAN": -27.3, "PBEsol": -28.3, "LDA": -45.6, "HSE06": -27.5}, {"member": "Ge", "r²SCAN+rVV10": -27.6, "r²SCAN": -20.7, "PBEsol": -26.0, "LDA": -44.2, "HSE06": -19.2}, {"member": "Ce", "r²SCAN+rVV10": -4.6, "r²SCAN": 1.9, "PBEsol": -5.5, "LDA": -25.1, "HSE06": 1.4}, {"member": "Ti", "r²SCAN+rVV10": -15.3, "r²SCAN": -8.8, "PBEsol": -13.0, "LDA": -31.3, "HSE06": -7.5}], "agreement": {"margin": 2.0, "all methods": {"on_each_member's_sign": {"agree": 3, "disagree": 0, "too_close_to_tell": 1}, "on_each_pair's_order": {"agree": 5, "disagree": 0, "too_close_to_tell": 1}}, "r²SCAN against r²SCAN+rVV10": {"on_each_member's_sign": {"agree": 3, "disagree": 0, "too_close_to_tell": 1}, "on_each_pair's_order": {"agree": 6, "disagree": 0}, "mean_difference": 5.88, "mean_absolute_difference_as_percent_of_the_mean_size": 30.0, "mean_absolute_difference_in_changes_between_members_as_percent_of_their_mean_size": 10.9}, "PBEsol against r²SCAN+rVV10": {"on_each_member's_sign": {"agree": 4, "disagree": 0}, "on_each_pair's_order": {"agree": 6, "disagree": 0}, "mean_difference": 1.4, "mean_absolute_difference_as_percent_of_the_mean_size": 9.4, "mean_absolute_difference_in_changes_between_members_as_percent_of_their_mean_size": 12.3}, "LDA against r²SCAN+rVV10": {"on_each_member's_sign": {"agree": 4, "disagree": 0}, "on_each_pair's_order": {"agree": 5, "disagree": 0, "too_close_to_tell": 1}, "mean_difference": -17.0, "mean_absolute_difference_as_percent_of_the_mean_size": 86.5, "mean_absolute_difference_in_changes_between_members_as_percent_of_their_mean_size": 19.7}, "HSE06 against r²SCAN+rVV10": {"on_each_member's_sign": {"agree": 3, "disagree": 0, "too_close_to_tell": 1}, "on_each_pair's_order": {"agree": 6, "disagree": 0}, "mean_difference": 6.4, "mean_absolute_difference_as_percent_of_the_mean_size": 32.7, "mean_absolute_difference_in_changes_between_members_as_percent_of_their_mean_size": 18.4}}}, {"quantity": "the polar phase's gap, in eV", "methods_and_checks": ["DFT, from structures that the learned potential PET-MAD proposed. Each semilocal functional has its own relaxations, and any other method is a single point on those of r²SCAN+rVV10. The gap counts a defect's level. The nearest checks against measurements follow. The HSE06 gap, against a film of Hf0.5Zr0.5O2: 6% too high on 1 value (mark 10%). This met our marks."], "members": [{"member": "Si", "r²SCAN+rVV10": 4.1, "r²SCAN": 4.13, "PBEsol": 3.63, "LDA": 3.63, "HSE06": 5.21}, {"member": "Ge", "r²SCAN+rVV10": 4.07, "r²SCAN": 4.08, "PBEsol": 3.59, "LDA": 3.63, "HSE06": 5.17}, {"member": "Ce", "r²SCAN+rVV10": 2.05, "r²SCAN": 2.03, "PBEsol": 1.81, "LDA": 1.85, "HSE06": 3.58}, {"member": "Ti", "r²SCAN+rVV10": 3.12, "r²SCAN": 3.11, "PBEsol": 2.75, "LDA": 2.77, "HSE06": 4.38}], "agreement": {"margin": 0.03, "all methods": {"on_each_member's_sign": {"agree": 4, "disagree": 0}, "on_each_pair's_order": {"agree": 5, "disagree": 0, "too_close_to_tell": 1}}, "r²SCAN against r²SCAN+rVV10": {"on_each_member's_sign": {"agree": 4, "disagree": 0}, "on_each_pair's_order": {"agree": 5, "disagree": 0, "too_close_to_tell": 1}, "mean_difference": 0.0025, "mean_absolute_difference_as_percent_of_the_mean_size": 0.5, "mean_absolute_difference_in_changes_between_members_as_percent_of_their_mean_size": 2.4}, "PBEsol against r²SCAN+rVV10": {"on_each_member's_sign": {"agree": 4, "disagree": 0}, "on_each_pair's_order": {"agree": 5, "disagree": 0, "too_close_to_tell": 1}, "mean_difference": -0.39, "mean_absolute_difference_as_percent_of_the_mean_size": 11.7, "mean_absolute_difference_in_changes_between_members_as_percent_of_their_mean_size": 11.5}, "LDA against r²SCAN+rVV10": {"on_each_member's_sign": {"agree": 4, "disagree": 0}, "on_each_pair's_order": {"agree": 5, "disagree": 0, "too_close_to_tell": 1}, "mean_difference": -0.365, "mean_absolute_difference_as_percent_of_the_mean_size": 10.9, "mean_absolute_difference_in_changes_between_members_as_percent_of_their_mean_size": 12.7}, "HSE06 against r²SCAN+rVV10": {"on_each_member's_sign": {"agree": 4, "disagree": 0}, "on_each_pair's_order": {"agree": 5, "disagree": 0, "too_close_to_tell": 1}, "mean_difference": 1.25, "mean_absolute_difference_as_percent_of_the_mean_size": 37.5, "mean_absolute_difference_in_changes_between_members_as_percent_of_their_mean_size": 20.3}}}, {"quantity": "the barrier to uniform reversal by the tetragonal structure, in meV per formula unit", "methods_and_checks": ["DFT, from structures that the learned potential PET-MAD proposed. Each semilocal functional has its own relaxations, and any other method is a single point on those of r²SCAN+rVV10. A barrier is its top over the starting state, so it leaves out the larger climb from any lower structure on the way. Barriers have no measured values. The nearest checks against measurements follow, for r²SCAN+rVV10. The steepest slope of a uniform reversal's energy against its polarisation, on the route where it's least, against the coercive fields along c of (111) HfO2 films with Ce, Y or Zr: 7.7 times as large on 5 values (mark 50%). This missed our marks. Films switch by nuclei and moving walls."], "members": [{"member": "Si", "r²SCAN+rVV10": 40.4, "r²SCAN": 40.2, "PBEsol": 38.2, "LDA": 35.1, "HSE06": 40.2}, {"member": "Ge", "r²SCAN+rVV10": 31.9, "r²SCAN": 31.8, "PBEsol": 31.1, "LDA": 28.4, "HSE06": 32.1}, {"member": "Ce", "r²SCAN+rVV10": 31.9, "r²SCAN": 31.6, "PBEsol": 30.4, "LDA": 25.9, "HSE06": 30.0}, {"member": "Ti", "r²SCAN+rVV10": 21.0, "r²SCAN": 21.5, "PBEsol": 21.4, "LDA": 16.7, "HSE06": 22.0}], "agreement": {"margin": 2.0, "all methods": {"on_each_member's_sign": {"agree": 4, "disagree": 0}, "on_each_pair's_order": {"agree": 5, "disagree": 0, "too_close_to_tell": 1}}, "r²SCAN against r²SCAN+rVV10": {"on_each_member's_sign": {"agree": 4, "disagree": 0}, "on_each_pair's_order": {"agree": 5, "disagree": 0, "too_close_to_tell": 1}, "mean_difference": -0.025, "mean_absolute_difference_as_percent_of_the_mean_size": 0.9, "mean_absolute_difference_in_changes_between_members_as_percent_of_their_mean_size": 4.3}, "PBEsol against r²SCAN+rVV10": {"on_each_member's_sign": {"agree": 4, "disagree": 0}, "on_each_pair's_order": {"agree": 5, "disagree": 0, "too_close_to_tell": 1}, "mean_difference": -1.02, "mean_absolute_difference_as_percent_of_the_mean_size": 3.9, "mean_absolute_difference_in_changes_between_members_as_percent_of_their_mean_size": 14.6}, "LDA against r²SCAN+rVV10": {"on_each_member's_sign": {"agree": 4, "disagree": 0}, "on_each_pair's_order": {"agree": 5, "disagree": 0, "too_close_to_tell": 1}, "mean_difference": -4.77, "mean_absolute_difference_as_percent_of_the_mean_size": 15.3, "mean_absolute_difference_in_changes_between_members_as_percent_of_their_mean_size": 14.6}, "HSE06 against r²SCAN+rVV10": {"on_each_member's_sign": {"agree": 4, "disagree": 0}, "on_each_pair's_order": {"agree": 5, "disagree": 0, "too_close_to_tell": 1}, "mean_difference": -0.225, "mean_absolute_difference_as_percent_of_the_mean_size": 2.6, "mean_absolute_difference_in_changes_between_members_as_percent_of_their_mean_size": 15.6}}}, {"quantity": "the barrier to uniform reversal across the cation planes, in meV per formula unit", "methods_and_checks": ["DFT, from structures that the learned potential PET-MAD proposed. Each semilocal functional has its own relaxations, and any other method is a single point on those of r²SCAN+rVV10. A barrier is its top over the starting state, so it leaves out the larger climb from any lower structure on the way. Barriers have no measured values. The nearest checks against measurements follow, for r²SCAN+rVV10. The steepest slope of a uniform reversal's energy against its polarisation, on the route where it's least, against the coercive fields along c of (111) HfO2 films with Ce, Y or Zr: 7.7 times as large on 5 values (mark 50%). This missed our marks. Films switch by nuclei and moving walls."], "members": [{"member": "Si", "r²SCAN+rVV10": 124.5, "r²SCAN": 137.0, "PBEsol": 123.2, "LDA": 119.2, "HSE06": 155.4}, {"member": "Ge", "r²SCAN+rVV10": 125.1, "r²SCAN": 137.5, "PBEsol": 126.2, "LDA": 122.9, "HSE06": 157.1}, {"member": "Ce", "r²SCAN+rVV10": 133.0, "r²SCAN": 142.8, "PBEsol": 136.4, "LDA": 136.7, "HSE06": 161.6}, {"member": "Ti", "r²SCAN+rVV10": 122.9, "r²SCAN": 132.6, "PBEsol": 125.4, "LDA": 124.8, "HSE06": 149.8}], "agreement": {"margin": 2.0, "all methods": {"on_each_member's_sign": {"agree": 4, "disagree": 0}, "on_each_pair's_order": {"agree": 3, "disagree": 1, "too_close_to_tell": 2}}, "r²SCAN against r²SCAN+rVV10": {"on_each_member's_sign": {"agree": 4, "disagree": 0}, "on_each_pair's_order": {"agree": 4, "disagree": 0, "too_close_to_tell": 2}, "mean_difference": 11.1, "mean_absolute_difference_as_percent_of_the_mean_size": 8.8, "mean_absolute_difference_in_changes_between_members_as_percent_of_their_mean_size": 35.6}, "PBEsol against r²SCAN+rVV10": {"on_each_member's_sign": {"agree": 4, "disagree": 0}, "on_each_pair's_order": {"agree": 3, "disagree": 0, "too_close_to_tell": 3}, "mean_difference": 1.43, "mean_absolute_difference_as_percent_of_the_mean_size": 1.6, "mean_absolute_difference_in_changes_between_members_as_percent_of_their_mean_size": 50.2}, "LDA against r²SCAN+rVV10": {"on_each_member's_sign": {"agree": 4, "disagree": 0}, "on_each_pair's_order": {"agree": 3, "disagree": 0, "too_close_to_tell": 3}, "mean_difference": -0.475, "mean_absolute_difference_as_percent_of_the_mean_size": 2.6, "mean_absolute_difference_in_changes_between_members_as_percent_of_their_mean_size": 100.6}, "HSE06 against r²SCAN+rVV10": {"on_each_member's_sign": {"agree": 4, "disagree": 0}, "on_each_pair's_order": {"agree": 4, "disagree": 0, "too_close_to_tell": 2}, "mean_difference": 29.6, "mean_absolute_difference_as_percent_of_the_mean_size": 23.4, "mean_absolute_difference_in_changes_between_members_as_percent_of_their_mean_size": 57.0}}}, {"quantity": "the barrier on the lowest free path found, in meV per formula unit", "methods_and_checks": ["DFT, from structures that the learned potential PET-MAD proposed. Each semilocal functional has its own relaxations, and any other method is a single point on those of r²SCAN+rVV10. A barrier is its top over the starting state, so it leaves out the larger climb from any lower structure on the way. On a free path the rows of atoms needn't reverse in step, so its barrier depends on the cell's size. The main method is r²SCAN+rVV10. The other methods have only the saddle that is highest in the main one. Barriers have no measured values. The nearest checks against measurements follow, for r²SCAN+rVV10. The steepest slope of a uniform reversal's energy against its polarisation, on the route where it's least, against the coercive fields along c of (111) HfO2 films with Ce, Y or Zr: 7.7 times as large on 5 values (mark 50%). This missed our marks. Films switch by nuclei and moving walls."], "members": [{"member": "Si", "note": "Its rows are in step at its top. Not every route had a reversed state to search towards.", "r²SCAN+rVV10": 38.7, "r²SCAN": 38.8, "PBEsol": 33.9, "LDA": 32.8, "HSE06": 38.4}, {"member": "Ge", "r²SCAN+rVV10": 26.4, "r²SCAN": 24.9, "PBEsol": 26.0, "LDA": 27.4, "HSE06": 23.9}, {"member": "Ce", "r²SCAN+rVV10": 27.6, "r²SCAN": 26.7, "PBEsol": 26.7, "LDA": 25.5, "HSE06": 25.7}, {"member": "Ti", "r²SCAN+rVV10": 16.4, "r²SCAN": 15.3, "PBEsol": 16.1, "LDA": 13.0, "HSE06": 14.6}], "agreement": {"margin": 2.0, "all methods": {"on_each_member's_sign": {"agree": 4, "disagree": 0}, "on_each_pair's_order": {"agree": 5, "disagree": 0, "too_close_to_tell": 1}}, "r²SCAN against r²SCAN+rVV10": {"on_each_member's_sign": {"agree": 4, "disagree": 0}, "on_each_pair's_order": {"agree": 5, "disagree": 0, "too_close_to_tell": 1}, "mean_difference": -0.85, "mean_absolute_difference_as_percent_of_the_mean_size": 3.3, "mean_absolute_difference_in_changes_between_members_as_percent_of_their_mean_size": 7.3}, "PBEsol against r²SCAN+rVV10": {"on_each_member's_sign": {"agree": 4, "disagree": 0}, "on_each_pair's_order": {"agree": 5, "disagree": 0, "too_close_to_tell": 1}, "mean_difference": -1.6, "mean_absolute_difference_as_percent_of_the_mean_size": 5.9, "mean_absolute_difference_in_changes_between_members_as_percent_of_their_mean_size": 20.6}, "LDA against r²SCAN+rVV10": {"on_each_member's_sign": {"agree": 4, "disagree": 0}, "on_each_pair's_order": {"agree": 5, "disagree": 0, "too_close_to_tell": 1}, "mean_difference": -2.6, "mean_absolute_difference_as_percent_of_the_mean_size": 11.4, "mean_absolute_difference_in_changes_between_members_as_percent_of_their_mean_size": 32.3}, "HSE06 against r²SCAN+rVV10": {"on_each_member's_sign": {"agree": 4, "disagree": 0}, "on_each_pair's_order": {"agree": 5, "disagree": 0, "too_close_to_tell": 1}, "mean_difference": -1.63, "mean_absolute_difference_as_percent_of_the_mean_size": 6.0, "mean_absolute_difference_in_changes_between_members_as_percent_of_their_mean_size": 9.8}}}, {"quantity": "the polarisation that reverses by the tetragonal structure, in μC/cm²", "methods_and_checks": ["DFT, from structures that the learned potential PET-MAD proposed. Each semilocal functional has its own relaxations, and any other method is a single point on those of r²SCAN+rVV10. The nearest checks against measurements follow, for r²SCAN+rVV10. The polarisation by the tetragonal route, against spontaneous ones inferred from Y-doped HfO2 films: 12% off on 3 values (mark 20%). This met our marks. That polarisation, against √3 times the remanent one of (111) HfO2 films with Ce, Y or Zr: 2.1 times as large on 5 values (mark 20%); the changes are 46% off; 2 of 2 go the right way. This missed our marks. A remanent value counts only the part of a film that is polar and switches."], "members": [{"member": "Si", "r²SCAN+rVV10": 41.4, "r²SCAN": 40.0, "PBEsol": 43.2, "LDA": 43.7}, {"member": "Ge", "r²SCAN+rVV10": 43.7, "r²SCAN": 42.2, "PBEsol": 45.4, "LDA": 45.7}, {"member": "Ce", "r²SCAN+rVV10": 45.4, "r²SCAN": 43.8, "PBEsol": 46.1, "LDA": 45.5}, {"member": "Ti", "r²SCAN+rVV10": 48.0, "r²SCAN": 46.1, "PBEsol": 48.8, "LDA": 50.3}], "agreement": {"margin": 0.3, "all methods": {"on_each_member's_sign": {"agree": 4, "disagree": 0}, "on_each_pair's_order": {"agree": 5, "disagree": 0, "too_close_to_tell": 1}}, "r²SCAN against r²SCAN+rVV10": {"on_each_member's_sign": {"agree": 4, "disagree": 0}, "on_each_pair's_order": {"agree": 6, "disagree": 0}, "mean_difference": -1.6, "mean_absolute_difference_as_percent_of_the_mean_size": 3.6, "mean_absolute_difference_in_changes_between_members_as_percent_of_their_mean_size": 7.4}, "PBEsol against r²SCAN+rVV10": {"on_each_member's_sign": {"agree": 4, "disagree": 0}, "on_each_pair's_order": {"agree": 6, "disagree": 0}, "mean_difference": 1.25, "mean_absolute_difference_as_percent_of_the_mean_size": 2.8, "mean_absolute_difference_in_changes_between_members_as_percent_of_their_mean_size": 19.5}, "LDA against r²SCAN+rVV10": {"on_each_member's_sign": {"agree": 4, "disagree": 0}, "on_each_pair's_order": {"agree": 5, "disagree": 0, "too_close_to_tell": 1}, "mean_difference": 1.68, "mean_absolute_difference_as_percent_of_the_mean_size": 3.8, "mean_absolute_difference_in_changes_between_members_as_percent_of_their_mean_size": 32.1}}}, {"quantity": "the polarisation that reverses across the cation planes, in μC/cm²", "methods_and_checks": ["DFT, from structures that the learned potential PET-MAD proposed. Each semilocal functional has its own relaxations, and any other method is a single point on those of r²SCAN+rVV10. The nearest checks against measurements follow, for r²SCAN+rVV10. The polarisation by the tetragonal route, against spontaneous ones inferred from Y-doped HfO2 films: 12% off on 3 values (mark 20%). This met our marks. That polarisation, against √3 times the remanent one of (111) HfO2 films with Ce, Y or Zr: 2.1 times as large on 5 values (mark 20%); the changes are 46% off; 2 of 2 go the right way. This missed our marks. A remanent value counts only the part of a film that is polar and switches."], "members": [{"member": "Si", "r²SCAN+rVV10": 71.5, "r²SCAN": 72.2, "PBEsol": 70.9, "LDA": 71.8}, {"member": "Ge", "r²SCAN+rVV10": 70.1, "r²SCAN": 71.1, "PBEsol": 69.4, "LDA": 70.1}, {"member": "Ce", "r²SCAN+rVV10": 68.1, "r²SCAN": 69.4, "PBEsol": 68.3, "LDA": 68.6}, {"member": "Ti", "r²SCAN+rVV10": 67.1, "r²SCAN": 68.5, "PBEsol": 67.0, "LDA": 67.2}], "agreement": {"margin": 0.3, "all methods": {"on_each_member's_sign": {"agree": 4, "disagree": 0}, "on_each_pair's_order": {"agree": 6, "disagree": 0}}, "r²SCAN against r²SCAN+rVV10": {"on_each_member's_sign": {"agree": 4, "disagree": 0}, "on_each_pair's_order": {"agree": 6, "disagree": 0}, "mean_difference": 1.1, "mean_absolute_difference_as_percent_of_the_mean_size": 1.6, "mean_absolute_difference_in_changes_between_members_as_percent_of_their_mean_size": 15.8}, "PBEsol against r²SCAN+rVV10": {"on_each_member's_sign": {"agree": 4, "disagree": 0}, "on_each_pair's_order": {"agree": 6, "disagree": 0}, "mean_difference": -0.3, "mean_absolute_difference_as_percent_of_the_mean_size": 0.6, "mean_absolute_difference_in_changes_between_members_as_percent_of_their_mean_size": 21.1}, "LDA against r²SCAN+rVV10": {"on_each_member's_sign": {"agree": 4, "disagree": 0}, "on_each_pair's_order": {"agree": 6, "disagree": 0}, "mean_difference": 0.225, "mean_absolute_difference_as_percent_of_the_mean_size": 0.3, "mean_absolute_difference_in_changes_between_members_as_percent_of_their_mean_size": 11.2}}}]}